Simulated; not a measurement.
{"formula": "SrSn(PO4)2", "space_group": "C2/c", "property": "point defect", "of": {"defect": "Sn on Sr's site"}, "method": {"name": "DD-RSH-CAM supercell at one k-point, with the atoms held where r²SCAN left them after a search in PBEsol, and corrected for its size", "program": "VASP 6.6.1, with our DFT code for the band gap and the permittivities, and pydefect 0.10.1 for the correction"}, "notes": ["Charges from +2 to 0 were calculated, in a supercell of 96 atoms whose images lie 9.7 Å apart. There, at one mean-value k-point, away from Γ, VASP relaxed twelve defect structures with PBEsol, and then, with r²SCAN, the best at each charge that the defect held. A relaxation stops, often at its first step in the second functional, once it is predicted to gain under 4 meV more in the first or 8 meV in the second, and that gain is counted. One that runs out of steps may have up to 50 meV left. The size correction (after Kumagai and Oba) uses a static permittivity of 6.5 to 9.5 by axis.", "VASP then ran DD-RSH-CAM on three of the defect's structures and on the perfect cell, with the atoms held. Those are the states that were stable in r²SCAN or might become so, and the hybrid hasn't tested any other charge. The valence-band top is the perfect cell's highest level, moved by r²SCAN's step from its k-point to the true top, and the gap of 8.4 eV is DD-RSH-CAM's by our DFT code. These values leave out spin–orbit coupling, which hardly changes the ground state's gap. DD-RSH-CAM's share of exact exchange falls from 100% at short range to 36% at long range, which is the inverse of the crystal's electronic permittivity, and is half way between at 0.3 Å.", "Only the nearest neighbours are listed, so longer bonds may be left out.", "In our tests on nine oxides of Zn, Cd or main-group metals, DD-RSH-CAM's gap was always wider than the measured one, by 0.7 eV on average. So this gap may be too wide, and levels may lie nearer one edge or both than is given.", "The remaining notes are on the crystal's structure and ground state.", "The gap in r²SCAN is typically 20 to 30% too narrow, by our tests."], "caution": "Some of these results are doubtful; see the notes after them.", "values": {"host_band_gap_eV": 8.39, "stable_charges": [2, 0], "further_charges_may_be_stable": true, "transition_levels": [{"charges": "+2/0", "above_valence_band_eV": 3.0, "below_conduction_band_eV": 5.39}]}, "structure": {"cell": {"a": 16.746, "b": 5.24, "c": 8.133, "beta": 115.98}, "sites": [["Sr", "4e", 0, 0.6796, 0.25], ["Sn", "4c", 0.25, 0.25, 0], ["P", "8f", 0.1416, 0.2383, 0.258], ["O", "8f", 0.0513, 0.2801, 0.1012], ["O", "8f", 0.1416, 0.0197, 0.8544], ["O", "8f", 0.1584, 0.459, 0.3983], ["O", "8f", 0.2209, 0.2297, 0.2127]], "relaxed_in": "r²SCAN", "starting_structure": "a measured one from the Crystallography Open Database"}, "ground_state": {"method": "r²SCAN", "program": "our DFT code", "energy_above_hull_meV_per_atom": 0, "magnetic_order": "none"}, "notes_on_the_results": {"notes": ["As the Fermi level rises through the gap, the defect's charge goes from +2 to 0. (+2/0) lies 3.00 eV above the valence-band top and 5.39 eV below the conduction-band bottom. It takes more than one electron at once, but there the charge +1 lies 0.08 eV higher, so near that a negative U isn't shown. No negative state was found to be stable in the gap.", "Counting from the valence-band top, the study from r²SCAN's energies, in HSE06's gap of 5.8 eV, has (+2/+1) at 1.45 eV; (+1/0) at 1.50 eV. That puts (+2/+1) 4.37 eV and (+1/0) 4.32 eV below HSE06's conduction-band bottom.", "At a charge of +2, it has 6 O at 2.06 to 2.28 Å, where Sr had 8 O at 2.61 to 2.74 Å (of which 2 O are now 3.08 to 3.23 Å away), and lies 0.4 Å off the site, and 4 O atoms have moved 0.6 to 0.7 Å off their sites. At a charge of 0, it has 8 O at 2.42 to 2.86 Å, where Sr had 8 O at 2.61 to 2.74 Å.", "At a charge of +2, DD-RSH-CAM leaves a force of 0.9 eV/Å, net of any in the perfect cell, on an atom, so that state might gain up to some tenths of an eV by relaxing.", "No run was made at a negative charge, since the search stops where PBEsol shows no level of the defect's own for more electrons, so such a state isn't ruled out."], "on_the_method": {"known_error": "This sort of defect wasn't checked systematically, but donors' levels deeper than 0.1 eV were 0.4 eV from measured ones on average, and anion vacancies' 0.2 eV."}}, "run_times": {"this_property": ["Our DFT code, r²SCAN DFPT permittivity and Born charges with their ground state (24 atoms, 36 k-points, further k-points of its own for the field's response): 10 s on 16 vCPUs (AMD EPYC).", "Our DFT code, RPA@r²SCAN dielectric matrix at one q-point with its ground state (24 atoms, 3 k-points, 1,338 empty bands, 150 eV screening cutoff): 30 s on 16 vCPUs (AMD EPYC).", "Our DFT code, DD-RSH-CAM single point (24 atoms, 16 k-points): 55 s on 16 vCPUs (AMD EPYC).", "Our DFT code, r²SCAN single point (24 atoms, 36 k-points): 17 s on 4 vCPUs (AMD EPYC).", "Our DFT code, HSE06 single point (24 atoms, 16 k-points): 40 s on 16 vCPUs (AMD EPYC).", "Our DFT code, r²SCAN single point with band energies (24 atoms, 72 k-points, bands at 4 k-points): 8 s on 16 vCPUs (AMD EPYC).", "Our DFT code, r²SCAN DFPT Γ-point phonons, permittivity and Born charges with their ground state (24 atoms, 36 k-points, further k-points of its own for the field's response): 44 s on 16 vCPUs (AMD EPYC).", "pydefect, finite-size charge corrections, 11 runs: 2 to 6 s each on 4 vCPUs (Intel Xeon), summing to 35 s.", "Its runs, timed or not, include those on the perfect crystal, and the semilocal search for the defect's structures."]}}